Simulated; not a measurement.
{"step": "ZrCl* + H* → Zr* + HCl*", "face": "D0₂₃-ZrAl₃(110)", "about": "Part of a network of reactions for the thermal atomic layer deposition of ZrAl3 on itself. The slab was cut from the crystal at rev-vdW-DF2's lattice (a = 4.007, c = 17.296 Å), and is 8.6 Å thick, with its lowest 57% of atoms held and Al outermost. In rev-vdW-DF2 it had the lowest surface energy of 26 endings of 5 low-index faces that aren't polar, each in its smallest cell, at chemical potentials midway between those of the film's equilibria with its two neighbouring solids. In rev-vdW-DF2's tests of this slab with Cl, CO and an adatom, a finer k-mesh than the energies' moved an energy of adsorption by up to 0.03 eV (1.9%), a wider cell (where the site was the same) by 0.01 eV (0.7%), and more held layers by 0.05 eV (3.6%), where the percentages are of those energies' mean size. The film is taken to be this form of the crystal, though it may grow in another, or be amorphous.", "method": "Plane-wave PAW DFT in our DFT code. rev-vdW-DF2 made the structures and vibrations, from starts that learned potentials proposed, and r²SCAN+rVV10, optB88-vdW and RPBE are single points on those structures. optB88-vdW is close kin to rev-vdW-DF2, so their agreement shows little, and RPBE has no dispersion, so it binds large fragments too weakly. A star marks what is adsorbed. Each fragment is alone in its cell on a clean face, where a film that grows is crowded and rough. Energies are electronic, with no zero-point energy unless they say so. The slab is Al66Zr18, with its lowest 48 atoms held, in a cell of 1.47 nm² by 25 Å, with a dipole correction. Its k-mesh is 2×2 shifted for structures and 3×3 shifted for energies, which are extrapolated from a Gaussian smearing of 0.2 eV. Each energy had a search for lower electronic states. rev-vdW-DF2's also tested for a magnet, and the other methods have spin only where it found one. Wavenumbers are with the slab held still, so by the reduced mass the stretch of a bond to one of its atoms is too low, by up to about half where that atom is much the lighter. Reactants and products are each at their lowest found, and apart, from runs that aren't among those timed here. Atoms count as bonded within 1.22 times the sum of their covalent radii plus 0.1 Å, and hollows of different stacking aren't told apart.", "search": "The learned potential PET-MAD began 18 scans and 40 guesses with the bonds half made, and refined the lowest, which it also tried at 24 other places. Another learned potential climbed from 32 copies of the lowest tops. DFT tried 3 of the lowest paths, and a lower one may exist. Moves between sites and conformers are taken to be faster than the step. One calculator jumped between all these structures, which is the likely cause of any warning on its trajectory's energy.", "known_errors": ["Against 15 barriers of small molecules on Ru, Rh, Ir and NiAl, derived from measurements (three are those of functionals that match molecular beams, one of them RPBE), the mean absolute error was 0.41 eV (46% of the mean size) in rev-vdW-DF2, 0.50 (55%) in r²SCAN+rVV10, 0.35 (39%) in optB88-vdW and 0.16 (18%) in RPBE. On average rev-vdW-DF2 put the 7 from the gas 0.56 eV (77%) too low, the 5 splittings on the surface 0.29 eV (31%) too low and the 3 recombinations 0.28 eV (22%) too high. In rev-vdW-DF2, 29 differences between them of over 0.2 eV (0.87 on average) were 58% off, and 86% had the right sign. So rev-vdW-DF2 missed our pass mark (0.2 eV and 25%, with differences under 50% off and 85% right in sign). RPBE met it. Trends between faces are barely tested. No measured case had a halogen, a precursor or a large ligand, or was on Mo or a silicide.", "In all 26 whole reactions that were checked against tabulated enthalpies (of metal halides, carbonyls and RuO₄), all four methods put the way from the gaseous precursor to the film too far uphill, by a mean 1.6 to 1.9 eV a molecule (47% to 57% of the mean size). Their spread doesn't show this error, and how it's shared among the steps is unknown.", "A random 162 steps were searched again on PET-MAD alone, about three times as hard and from another seed. In rev-vdW-DF2 its top was over 0.1 eV lower (about 14% of a typical barrier) in 24, and that much higher in 11. Only 10 of the lower ones were converged saddles that lead to the products, and those were at most 0.5 eV lower.", "As a test of the program alone, VASP made r²SCAN+rVV10 single points on the same structures for 1099 steps of smaller fragments without spin. Its barriers differed from our DFT code's by a mean 0.004 eV (0.6% of their mean size), and by at most 0.03."], "outcome": "In DFT a rough band between a minimum of the reactants and one of the products showed no saddle above both, so the top is the highest minimum on it.", "top_above_the_reactants_eV": {"rev-vdW-DF2": 2.59, "r²SCAN+rVV10": 2.73, "optB88-vdW": 2.65, "RPBE": 2.51, "range": "0.22 eV, 8% of their mean size (0.14 eV without RPBE)"}, "reaction_energy_eV": {"rev-vdW-DF2": 2.61, "r²SCAN+rVV10": 2.75, "optB88-vdW": 2.67, "RPBE": 2.52, "range": "0.23 eV, 9% of their mean size (0.14 eV without RPBE)", "signs": "agree"}, "rates": {"about": "By transition-state theory, at kT/h over the highest in free energy of the top and the two sides, with no tunnelling, diffusion or count of equivalent paths. Where two fragments meet, a constant is per site, and is to be multiplied by both coverages. The adsorbate's atoms vibrate harmonically on a rigid slab, with imaginary modes and those under 50 cm⁻¹ raised to that, which understates the entropy of what is loosely bound.", "°C": [200, 300, 400], "forward": {"rev-vdW-DF2_zero_point_change_to_the_top_eV": 0.01, "rev-vdW-DF2_prefactor_over_the_top_at_300_°C_per_s": "1.0e+14", "log10_rate_constant_per_s": {"rev-vdW-DF2": [-13.9, -8.9, -5.4], "r²SCAN+rVV10": [-15.4, -10.1, -6.4], "optB88-vdW": [-14.5, -9.4, -5.8], "RPBE": [-13.0, -8.2, -4.7], "range": [2.4, 1.9, 1.7], "range_without_RPBE": [1.5, 1.2, 1.0]}}, "backward": {"rev-vdW-DF2_zero_point_change_to_the_top_eV": 0.0, "rev-vdW-DF2_prefactor_over_the_top_at_300_°C_per_s": "7.7e+12", "log10_rate_constant_per_s": {"rev-vdW-DF2": [13.0, 13.0, 13.1], "r²SCAN+rVV10": [13.0, 13.1, 13.1], "optB88-vdW": [13.0, 13.0, 13.1], "RPBE": [12.9, 12.9, 13.0], "range": [0.1, 0.2, 0.1], "range_without_RPBE": [0.0, 0.1, 0.0]}}}, "in_rev-vdW-DF2": {"apart": {"ZrCl*": "Zr to 5 Al", "H*": "H to 2 Al", "Zr*": "Zr to 5 Al and 2 Zr", "HCl*": "no bond to the slab"}, "along_the_path": {"before": {"eV_against_the_top_on_the_structures_mesh": -2.77, "parting_Zr1–Cl2_Å": 2.36, "forming_Cl2–H3_Å": 3.52, "bonded": "Zr to 5 Al; H to 1 Al"}, "top": {"eV_against_the_top_on_the_structures_mesh": 0.0, "parting_Zr1–Cl2_Å": 5.93, "forming_Cl2–H3_Å": 1.32, "bonded": "Zr to 5 Al and 2 Zr"}, "after": {"eV_against_the_top_on_the_structures_mesh": 0.0, "parting_Zr1–Cl2_Å": 5.93, "forming_Cl2–H3_Å": 1.32, "bonded": "Zr to 5 Al and 2 Zr"}}, "at_the_top": {"bonds_to_the_slab_Å": {"Zr1–Al(s)": [2.67, 2.8, 2.8, 2.85, 2.85], "Zr1–Zr(s)": [3.84, 3.84]}, "own_bonds_Å": {"Cl2–H3": 1.32}, "bader_charge_e": 0.47, "bader_charges_e": {"Zr1": 0.59, "Cl2": -0.36, "H3": 0.24}, "work_function_eV": {"clean": 4.21, "with_it": 4.05}, "d_band_centre_of_the_bonded_atoms_when_clean_eV": 1.24, "largest_move_of_a_slab_atom_Å": 0.42, "wavenumbers_cm-1": "20 26 61 114 148 178 243 305 2394", "structure_Å": "Zr1 0.00 0.00 1.14; Cl2 -3.81 -4.18 2.92; H3 -4.39 -3.60 1.88; Zr(s) -2.08 -1.91 -1.47; Zr(s) 1.88 2.12 -1.46; Al(s) -0.03 0.03 -1.53; Al(s) -2.56 0.52 0.12; Al(s) -0.57 2.55 0.12; Al(s) 0.49 -2.48 -0.19; Al(s) 2.49 -0.45 -0.19"}}, "notes_on_the_results": {"doubts": ["The minimum just before the top, with the reactants side by side, lies 0.21 eV below them apart, so the barrier from there is that much higher."]}, "run_times": ["a search for a fragment's poses with the learned potential PET-MAD (86 atoms): 171 s on 16 vCPUs (AMD EPYC).", "a search for a step's saddles with the learned potential PET-MAD (87 atoms): 3,604 s on 16 vCPUs (Intel Xeon).", "rev-vdW-DF2 search for a saddle and its ends in our DFT code, with the learned potential PET-MAD choosing the steps, 2 runs (87 atoms): 136 to 1,417 s each on 16 vCPUs (AMD EPYC).", "rev-vdW-DF2 relaxation of a slab in our DFT code (84 atoms): 34 s on 16 vCPUs (Intel Xeon).", "rev-vdW-DF2 single point on a slab in our DFT code, with a search for lower electronic states, 3 runs (84 to 87 atoms): 63 to 272 s each on 16 vCPUs (AMD EPYC, Intel Xeon).", "r²SCAN+rVV10 single point on a slab in our DFT code, with a search for lower electronic states, 2 runs (84 to 87 atoms): 99 to 221 s each on 16 vCPUs (AMD EPYC, Intel Xeon).", "optB88-vdW single point on a slab in our DFT code, with a search for lower electronic states, 2 runs (84 to 87 atoms): 56 to 132 s each on 16 vCPUs (AMD EPYC, Intel Xeon).", "RPBE single point on a slab in our DFT code, with a search for lower electronic states, 2 runs (84 to 87 atoms): 31 to 42 s each on 16 vCPUs (AMD EPYC, Intel Xeon).", "searches for saddles and their ends with a learned potential, and not DFT (87 atoms): 23 s on one shared H100.", "rev-vdW-DF2 force constants of an adsorbate by finite differences in our DFT code (87 atoms): 545 s on 16 vCPUs (Intel Xeon)."]}